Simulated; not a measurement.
{"formula": "Sc2MnB6", "space_group": "Pbam", "property": "Bader charges", "method": {"name": "r²SCAN, with Bader's analysis of the density", "program": "our DFT code", "known_error": "In our tests on over 100 crystals, our DFT code's and VASP's mean charges of an element differed by 0.01 e in the median, and by about 0.3 e at most, in perchlorates, where our DFT code's match a calculation with all the electrons."}, "notes": ["Sites are numbered by element in the order of the structure's list, and are given only where an element's atoms differ by 0.05 e or more.", "A Bader charge is not an oxidation state: in a salt it's usually smaller, and in an alloy it also counts how the atoms share the space.", "Our own script averages the atoms' charges, and gives any maximum of the density on a bond between two like atoms of a non-metal or metalloid to those atoms.", "Electrons between the atoms, as in an electride, count as an atom's unless the density has a maximum there.", "The remaining notes are on the crystal's structure and ground state.", "r²SCAN can give a metal moments that are too large, or that the real one lacks, and can choose the wrong order."], "values": {"mean_charges_e": {"Sc": 1.63, "Mn": 0.63, "B": -0.65}, "charges_of_unlike_sites_e": {"Sc1": 1.58, "Sc2": 1.69, "B1": -0.65, "B2": -0.57, "B3": -0.74, "B4": -0.63, "B5": -0.65, "B6": -0.67}, "mean_basin_volumes_Å3": {"Sc": 9.1, "Mn": 9.7, "B": 9.1}}, "structure": {"cell": {"a": 8.847, "b": 11.154, "c": 3.33}, "sites": [["Sc", "4g", 0.0567, 0.1285, 0], ["Sc", "4g", 0.1803, 0.4148, 0], ["Mn", "4g", 0.1394, 0.6802, 0], ["B", "4h", 0.02, 0.288, 0.5], ["B", "4h", 0.0529, 0.5656, 0.5], ["B", "4h", 0.102, 0.972, 0.5], ["B", "4h", 0.1306, 0.8169, 0.5], ["B", "4h", 0.2064, 0.2362, 0.5], ["B", "4h", 0.2494, 0.0793, 0.5]], "relaxed_in": "r²SCAN", "starting_structure": "a calculated one from the Open Quantum Materials Database"}, "ground_state": {"method": "r²SCAN", "program": "our DFT code", "energy_above_hull_meV_per_atom": 0, "magnetic_order": "antiferromagnetic"}, "run_times": {"this_property": ["Our DFT code, r²SCAN single point with Bader charges (36 atoms, 264 k-points, spin-polarised): 2.7 min on 16 vCPUs (AMD EPYC)."]}}